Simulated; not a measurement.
{"series": "Ions by the loss of CO from M(CO)4(SMe2), in the gas", "what_changes": "the central atom, M", "about": "These values are gathered from the members' own records, and the series may have further members that aren't given here. A pair of members is compared in the methods that have both. The methods disagree on it if two put it in opposite orders, each by more than any stated margin, and it's otherwise too close to tell if one is within that margin. Signs are counted likewise. A percentage is null where the mean size is within the margin. Agreement between methods doesn't show that they're right.", "quantities": [{"quantity": "the threshold at 0 K of dissociative ionisation, in eV", "methods_and_checks": ["A threshold is the least energy that an electron has to bring for the parts at rest, with no barrier or resonance calculated, and a negative one means that the step gives out energy. Single points in PySCF, in a triple-zeta basis with diffuse functions (quadruple zeta for CCSD(T)), on ωB97X-D3(BJ) structures, with a shared spin–orbit shift and, unless the value is vertical, zero-point energy. A member may never have been made. Each ion has the lowest form that any start reached. Other isomers weren't searched for, and may lie lower. The check that follows covers only the members that are marked as within it. On 16 measured thresholds of dissociative ionisation (of halomethanes, three hydrides and three carbonyls), ωB97M-V is off by a mean of 0.25 eV (2.1%), which passes the limit of 3% that was set beforehand, as do its trends."], "members": [{"member": "e⁻ + Cr(CO)4(SMe2) → Cr(CO)3(SMe2)⁺ + CO + 2 e⁻", "note": "The methods disagree on the spin of Cr(CO)3(SMe2)⁺: the quartet is lower in PBE0-D3(BJ) and r²SCAN-D4, by up to 0.18 eV. The relaxed Cr(CO)3(SMe2)⁺ is taken as the sextet in every method. ωB97M-V lies 0.78 eV outside the other functionals' range for this value, so the main value is unsure. In smaller compounds of transition metals where it did so, CCSD(T) usually lay towards the others.", "ωB97M-V": 7.07, "PBE0-D3(BJ)": 7.85, "r²SCAN-D4": 8.7, "B2GP-PLYP-D3(BJ)": 9.13}, {"member": "e⁻ + Mo(CO)4(SMe2) → Mo(CO)3(SMe2)⁺ + CO + 2 e⁻", "note": "ωB97M-V lies 0.51 eV outside the other functionals' range for this value, so the main value is unsure. In smaller compounds of transition metals where it did so, CCSD(T) usually lay towards the others.", "ωB97M-V": 8.41, "PBE0-D3(BJ)": 8.92, "r²SCAN-D4": 9.07, "B2GP-PLYP-D3(BJ)": 9.1}, {"member": "e⁻ + W(CO)4(SMe2) → W(CO)3(SMe2)⁺ + CO + 2 e⁻", "note": "ωB97M-V lies 0.52 eV outside the other functionals' range for this value, so the main value is unsure. In smaller compounds of transition metals where it did so, CCSD(T) usually lay towards the others.", "ωB97M-V": 8.76, "PBE0-D3(BJ)": 9.27, "r²SCAN-D4": 9.44, "B2GP-PLYP-D3(BJ)": 9.37}, {"member": "e⁻ + Fe(CO)4(SMe2) → Fe(CO)3(SMe2)⁺ + CO + 2 e⁻", "note": "The methods disagree on the spin of Fe(CO)3(SMe2)⁺: the quartet is lower in ωB97M-V, by up to 0.11 eV. The relaxed Fe(CO)3(SMe2)⁺ is taken as the doublet in every method. ωB97M-V lies 0.45 eV outside the other functionals' range for this value, so the main value is unsure. In smaller compounds of transition metals where it did so, CCSD(T) usually lay towards the others. Its own record has more doubts.", "ωB97M-V": 7.41, "PBE0-D3(BJ)": 7.87, "r²SCAN-D4": 8.53, "B2GP-PLYP-D3(BJ)": 9.7}], "agreement": {"margin": 0.05, "all methods": {"on_each_member's_sign": {"agree": 4, "disagree": 0}, "on_each_pair's_order": {"agree": 2, "disagree": 3, "too_close_to_tell": 1}}, "PBE0-D3(BJ) against ωB97M-V": {"on_each_member's_sign": {"agree": 4, "disagree": 0}, "on_each_pair's_order": {"agree": 5, "disagree": 0, "too_close_to_tell": 1}, "mean_difference": 0.565, "mean_absolute_difference_as_percent_of_the_mean_size": 7.1, "mean_absolute_difference_in_changes_between_members_as_percent_of_their_mean_size": 15.8}, "r²SCAN-D4 against ωB97M-V": {"on_each_member's_sign": {"agree": 4, "disagree": 0}, "on_each_pair's_order": {"agree": 5, "disagree": 1}, "mean_difference": 1.02, "mean_absolute_difference_as_percent_of_the_mean_size": 12.9, "mean_absolute_difference_in_changes_between_members_as_percent_of_their_mean_size": 55.2}, "B2GP-PLYP-D3(BJ) against ωB97M-V": {"on_each_member's_sign": {"agree": 4, "disagree": 0}, "on_each_pair's_order": {"agree": 3, "disagree": 2, "too_close_to_tell": 1}, "mean_difference": 1.41, "mean_absolute_difference_as_percent_of_the_mean_size": 17.9, "mean_absolute_difference_in_changes_between_members_as_percent_of_their_mean_size": 105.6}}}, {"quantity": "the threshold at 0 K of dissociative attachment, with the electron on what remains, in eV", "methods_and_checks": ["A threshold is the least energy that an electron has to bring for the parts at rest, with no barrier or resonance calculated, and a negative one means that the step gives out energy. Single points in PySCF, in a triple-zeta basis with diffuse functions (quadruple zeta for CCSD(T)), on ωB97X-D3(BJ) structures, with a shared spin–orbit shift and, unless the value is vertical, zero-point energy. A member may never have been made. Each ion has the lowest form that any start reached. Other isomers weren't searched for, and may lie lower. Thresholds of attachment aren't checked against measurements."], "members": [{"member": "e⁻ + Cr(CO)4(SMe2) → Cr(CO)3(SMe2)⁻ (rearranged) + CO", "note": "Cr(CO)3(SMe2)⁻ has 1 stretched or broken C–S bond (4.07 Å) and 1 new Cr–C contact at a bonding distance (2.12 Å). So this value isn't comparable with an intact ion's. That form came from a start with a ligand already split, which anions with most other ligands didn't have. ωB97M-V lies 0.31 eV outside the other functionals' range for this value, so the main value is unsure. In smaller compounds of transition metals where it did so, CCSD(T) usually lay towards the others. The double hybrid lies 1.08 eV outside the other functionals' range for this value. Either side may be wrong, as where one determinant describes a species badly. Its own record has more doubts.", "ωB97M-V": -0.7, "PBE0-D3(BJ)": -0.36, "r²SCAN-D4": -0.4, "B2GP-PLYP-D3(BJ)": 0.72}, {"member": "e⁻ + Mo(CO)4(SMe2) → Mo(CO)3(SMe2)⁻ (rearranged) + CO", "note": "Mo(CO)3(SMe2)⁻ has 1 stretched or broken C–S bond (4.00 Å) and 1 new Mo–C contact at a bonding distance (2.20 Å). So this value isn't comparable with an intact ion's. That form came from a start with a ligand already split, which anions with most other ligands didn't have.", "ωB97M-V": -0.63, "PBE0-D3(BJ)": -0.31, "r²SCAN-D4": -0.44, "B2GP-PLYP-D3(BJ)": -0.32}, {"member": "e⁻ + W(CO)4(SMe2) → W(CO)3(SMe2)⁻ (rearranged) + CO", "note": "W(CO)3(SMe2)⁻ has 1 stretched or broken C–S bond (3.94 Å) and 1 new W–C contact at a bonding distance (2.20 Å). So this value isn't comparable with an intact ion's. That form came from a start with a ligand already split, which anions with most other ligands didn't have.", "ωB97M-V": -0.98, "PBE0-D3(BJ)": -0.6, "r²SCAN-D4": -0.68, "B2GP-PLYP-D3(BJ)": -0.63}, {"member": "e⁻ + Fe(CO)4(SMe2) → Fe(CO)3(SMe2)⁻ (rearranged) + CO", "note": "Fe(CO)3(SMe2)⁻ has 1 stretched or broken C–S bond (2.86 Å) and 1 new Fe–C contact at a bonding distance (2.06 Å). So this value isn't comparable with an intact ion's. That form came from a start with a ligand already split, which anions with most other ligands didn't have. The double hybrid lies 1.18 eV outside the other functionals' range for this value. Either side may be wrong, as where one determinant describes a species badly. In the reference determinant of B2GP-PLYP-D3(BJ), Fe(CO)3(SMe2)⁻ is a mixture of spins (⟨S²⟩ is 1.05, against 0.75 for a pure doublet), which makes B2GP-PLYP-D3(BJ) less sure.", "ωB97M-V": -0.8, "PBE0-D3(BJ)": -0.56, "r²SCAN-D4": -0.56, "B2GP-PLYP-D3(BJ)": 0.63}], "agreement": {"margin": 0.05, "all methods": {"on_each_member's_sign": {"agree": 2, "disagree": 2}, "on_each_pair's_order": {"agree": 3, "disagree": 2, "too_close_to_tell": 1}}, "PBE0-D3(BJ) against ωB97M-V": {"on_each_member's_sign": {"agree": 4, "disagree": 0}, "on_each_pair's_order": {"agree": 4, "disagree": 0, "too_close_to_tell": 2}, "mean_difference": 0.32, "mean_absolute_difference_as_percent_of_the_mean_size": 41.2, "mean_absolute_difference_in_changes_between_members_as_percent_of_their_mean_size": 38.3}, "r²SCAN-D4 against ωB97M-V": {"on_each_member's_sign": {"agree": 4, "disagree": 0}, "on_each_pair's_order": {"agree": 5, "disagree": 0, "too_close_to_tell": 1}, "mean_difference": 0.257, "mean_absolute_difference_as_percent_of_the_mean_size": 33.1, "mean_absolute_difference_in_changes_between_members_as_percent_of_their_mean_size": 33.9}, "B2GP-PLYP-D3(BJ) against ωB97M-V": {"on_each_member's_sign": {"agree": 2, "disagree": 2}, "on_each_pair's_order": {"agree": 4, "disagree": 2}, "mean_difference": 0.878, "mean_absolute_difference_as_percent_of_the_mean_size": 112.9, "mean_absolute_difference_in_changes_between_members_as_percent_of_their_mean_size": 385.2}}}]}